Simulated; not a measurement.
{"formula": "YRh2Ga5", "space_group": "Immm", "property": "optical response and colour of a metal", "method": {"name": "r²SCAN", "program": "dft", "known_error": "In our tests on 21 metals, its reflectance near 633 nm missed the measured one by 4 percentage points in the median, but by 19 to 28 in copper, TiN and AuAl₂, and in an earlier test by 38 in VN."}, "notes": ["The spectrum is that of independent particles, without local fields or spin–orbit coupling. The free electrons' damping isn't calculated, but taken as 0.1 eV. The transitions between bands are smeared by 0.1 eV, and their lifetimes, which would smooth peaks and dips, are left out.", "A reflectance is a flat surface's at normal incidence, and the colour is that of its mirror reflection in daylight. They and ε are means over polarisations. The film is free-standing and has that mean ε, and the sunlight is AM1.5G. The sphere is far smaller than the wavelength, and a value for a range is a mean over photon energy.", "The lowest plasmon is taken as the first energy at which ε₁ rises through zero with an ε₂ under 2, or under 5 if that zero is sharp. The strongest peak of energy loss can lie far higher. Over 8 eV ε₁ often grazes zero, so the plasmon can be many eV wide, and another zero could have counted. Its energy hasn't been tested against measurement."], "structure": {"cell": {"a": 3.898, "b": 7.146, "c": 9.938}, "sites": [["Y", "2a", 0, 0, 0], ["Rh", "4j", 0.5, 0, 0.2581], ["Ga", "2d", 0.5, 0, 0.5], ["Ga", "8l", 0, 0.1959, 0.3547]], "relaxed_in": "r²SCAN", "starting_structure": "a calculated one from the Alexandria database"}, "values": {"unscreened_plasma_energy_of_free_electrons_eV": 4.73, "least_unscreened_plasma_energy_over_polarisations_eV": 4.09, "polarisation_of_plasmon_and_onset": "along a", "lowest_plasmon_eV": 14.69, "interband_onset_eV": null, "reflectance_percent": {"450 nm": 54, "550 nm": 54, "633 nm": 55, "650 nm": 56}, "permittivity_at_633_nm": {"ε1": -2.6, "ε2": 18}, "interband_ε2": {"0.5 eV": 60, "0.75 eV": 37, "1 eV": 35, "1.25 eV": 28, "1.5 eV": 24, "2 eV": 18, "3 eV": 13, "5 eV": 9.6}, "plasmonic_quality_−ε1/ε2_at_633_nm": 0.14, "colour_CIELAB": {"L*": 78, "a*": 0, "b*": 0, "C*": 0}, "sunlight_absorbed_by_an_opaque_piece_percent": 40, "daylight_through_a_10_nm_film_percent": 24, "width_of_hyperbolic_range_eV": 0.0, "absorption_of_a_small_sphere_in_water_um2_per_um3": {"400 to 700 nm": 16, "700 to 1350 nm": 5.6}, "mean_interband_ε2_from_800_to_2500_nm": 35}, "ground_state": {"method": "r²SCAN", "program": "dft", "energy_above_hull_meV_per_atom": 127, "magnetic_order": "none"}, "notes_on_the_results": {"notes": ["The free electrons' plasma energy is 4.73 eV (5.1 along a, 4.1 along b and 4.9 along c). The plasmon is given for light polarised along a, where the crystal conducts best. That polarisation's ε₁ first rises through zero at 2.61 eV, but with an ε₂ of 14 that is too damped to count as a plasmon. The lowest zero that is sharp, or has little loss, is the plasmon at 14.69 eV.", "For light polarised along a, the ε₂ of the transitions between bands is already over 1 at 0.3 eV, the lowest energy that is looked at, so no onset is given. A clear window, in which it stays under 1 just above the plasmon, is looked for only where the plasmon lies under 5 eV.", "At 633 nm, by axis, ε is −6.2 + 19i along a, −6.1 + 22i along b and 4.5 + 14i along c. Depending on the polarisation, it reflects 60% along a, 61% along b and 44% along c, a contrast of 17 points.", "The absorption of a small sphere of it in water has no strong, clear peak between 0.5 and 5 eV, but rises to 54 μm² per μm³ by 5 eV. The sphere's plasmon needs ε₁ near −3.5 and a small ε₂.", "From 3.48 eV to 4.69 eV, ε₁ is negative for one polarisation and positive for another, and that is the widest of several such stretches. But to count as hyperbolic it has to be larger in size than ε₂ in both, and no such range is 0.05 eV wide. Within that stretch it comes nearest at 4.16 eV, where ε is −1.0 + 9.8i along a, −3.0 + 9.0i along b and 1.1 + 10i along c."]}, "run_times": {"this_property": ["r²SCAN single point with independent-particle optics (8 atoms, 540 k-points, 270-point k-mesh for the optics, 114 bands, k·p interpolation between the k-points): 99 s on 4 vCPUs (Intel Xeon)."]}}